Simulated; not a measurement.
{"formula": "CrF2", "space_group": "P2_1/c", "property": "Bader charges", "method": {"name": "r²SCAN+U (U = 1 eV on Cr), with Bader's analysis of the density", "program": "our DFT code", "known_error": "In our tests on over 100 crystals, our DFT code's and VASP's mean charges of an element differed by 0.01 e in the median, and by about 0.3 e at most, in perchlorates, where our DFT code's match a calculation with all the electrons."}, "notes": ["A Bader charge is not an oxidation state: in a salt it's usually smaller, and in an alloy it also counts how the atoms share the space.", "Our own script averages the atoms' charges, and gives any maximum of the density on a bond between two like atoms of a non-metal or metalloid to those atoms.", "The remaining notes are on the crystal's structure and ground state.", "In our tests on five chlorides and bromides, the gap in r²SCAN with a U was up to 1.5 eV too narrow. We have tested no fluoride, whose gap may be several eV too narrow.", "r²SCAN+U can choose the wrong magnetic order, or give one to a crystal that really has none."], "caution": "The crystal's structure or ground state is in some doubt; see the notes after the results.", "values": {"mean_charges_e": {"Cr": 1.6, "F": -0.8}, "mean_basin_volumes_Å3": {"Cr": 11.2, "F": 14.0}}, "structure": {"cell": {"a": 3.57, "b": 4.679, "c": 5.533, "beta": 122.04}, "sites": [["Cr", "2a", 0, 0, 0], ["F", "4e", 0.2473, 0.1969, 0.7949]], "relaxed_in": "r²SCAN+U (U = 1 eV on Cr)", "starting_structure": "a measured one from the Crystallography Open Database"}, "ground_state": {"method": "r²SCAN+U", "program": "our DFT code", "energy_above_hull_meV_per_atom": 14, "magnetic_order": "ferromagnetic"}, "notes_on_the_results": {"notes": ["The remaining notes are on the crystal's structure and ground state.", "The lowest calculated mixture of competing phases rests on the fitted energy of Cr, with which that metal's compounds are usually off by 0.1 eV for each of its atoms, and seldom by over 0.3. Alloys and other metal-rich compounds of Cr are left out in r²SCAN+U, and one of them might lower the mixture."]}, "run_times": {"this_property": ["Our DFT code, r²SCAN+U single point with Bader charges (6 atoms, 512 k-points, spin-polarised): 27 s on 4 vCPUs (AMD EPYC)."]}}